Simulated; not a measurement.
{"formula": "KMgH9C2O10", "space_group": "P-1", "property": "elastic stiffness", "method": {"name": "r²SCAN, from the stresses under strains of about 1% with the atoms relaxed, at 0 K", "program": "dft", "known_error": "In our tests of r²SCAN on semiconductors and insulators without moments, the bulk modulus was typically 6% from the measured one (167 crystals), and the shear modulus 4%, mostly too high (57)."}, "notes": ["The constants are the independent ones, in Voigt's notation, with x along a and y in the plane of a and b.", "The first three moduli are a polycrystal's, as Hill's means of Reuss's and Voigt's bounds, and they give the sound speeds and the Debye temperature. The hydrostatic bulk modulus is a single crystal's, in the limit of zero pressure. The minimum conductivity is Cahill's estimate of what vibrations alone would carry in the same solid fully disordered, at high temperature, and isn't the crystal's.", "An elastically stable crystal can still have unstable vibrations.", "The remaining notes are on the crystal's structure and ground state.", "The gap in r²SCAN is typically 20 to 30% too narrow, by our tests."], "caution": "Some of these results are doubtful; see the notes after them.", "structure": {"cell": {"a": 5.305, "b": 6.669, "c": 6.985, "alpha": 116.32, "beta": 90.55, "gamma": 107.5}, "sites": [["K", "1a", 0, 0, 0], ["Mg", "1h", 0.5, 0.5, 0.5], ["H", "1c", 0, 0.5, 0], ["H", "2i", 0.0034, 0.668, 0.4256], ["H", "2i", 0.195, 0.2061, 0.5991], ["H", "2i", 0.3639, 0.7472, 0.8734], ["H", "2i", 0.4245, 0.9176, 0.7609], ["C", "2i", 0.3722, 0.6938, 0.2024], ["O", "2i", 0.1374, 0.2714, 0.51], ["O", "2i", 0.1983, 0.6721, 0.0524], ["O", "2i", 0.2927, 0.5681, 0.2986], ["O", "2i", 0.3919, 0.1597, 0.7564], ["O", "2i", 0.4629, 0.7847, 0.7682]], "relaxed_in": "r²SCAN", "starting_structure": "a calculated one from the Materials Project"}, "values": {"bulk_modulus_GPa": 37.0, "shear_modulus_GPa": 18.6, "young_modulus_GPa": 47.8, "poisson_ratio": 0.28, "elastically_stable": true, "elastic_constants_GPa": {"C11": 57.8, "C12": 31.3, "C13": 25.5, "C22": 90.1, "C23": 39.0, "C33": 53.2, "C44": 27.7, "C55": 22.1, "C66": 20.1, "C14": -3.8, "C15": 6.4, "C16": -0.2, "C24": -23.2, "C25": 6.2, "C26": -7.0, "C34": -19.3, "C35": 7.9, "C36": -6.0, "C45": -0.4, "C46": 9.2, "C56": 0.7}, "density_g_per_cm3": 2.04, "hydrostatic_bulk_modulus_GPa": 30.3, "bulk_modulus_bounds_GPa": [30.3, 43.6], "shear_modulus_bounds_GPa": [16.2, 21.0], "universal_anisotropy_index": 1.9, "bulk_over_shear_modulus": 1.99, "young_moduli_along_x_y_z_GPa": [40.1, 52.4, 27.3], "linear_compressibilities_along_x_y_z_per_TPa": [8.23, 5.53, 19.3], "longitudinal_sound_speed_km_per_s": 5.5, "transverse_sound_speed_km_per_s": 3.02, "mean_sound_speed_km_per_s": 3.36, "debye_temperature_K": 480, "minimum_lattice_thermal_conductivity_W_per_m_K": 1.5}, "ground_state": {"method": "r²SCAN", "program": "dft", "energy_above_hull_meV_per_atom": 1, "magnetic_order": "none"}, "notes_on_the_results": {"notes": ["The crystal is so anisotropic that its polycrystal's bulk modulus, and what follows from that, is only a rough guide."]}, "run_times": {"this_property": ["r²SCAN relaxation in a fixed cell for the elastic constants, 13 runs (23 atoms, 96 k-points): from 7 s (1 step) to 24 s (6 steps) on 16 vCPUs (AMD EPYC), summing to 3.9 min."]}}